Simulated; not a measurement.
{"formula": "MnRhAsO6", "space_group": "P-31c", "property": "lattice thermal conductivity", "of": {"temperature_K": 300}, "method": {"name": "harmonic phonons by finite displacements in r²SCAN+U", "program": "Our DFT code for the forces and phonopy 4.13 for the interpolation, with our own scripts for the force constants and sums", "known_error": "In our tests of r²SCAN, 11 of 136 crystals with a measured structure had an imaginary mode, and in 7 crystals whose lowest mode was at 20i to 73i cm⁻¹, VASP's lay within 9 cm⁻¹ of it."}, "notes": ["The electrons are smeared by 0.15 eV, which weakens any anomaly that comes from the Fermi surface.", "r²SCAN can invent an imaginary mode in a magnetic metal: in our test it gave a stable ferromagnet (hcp Co) a large one, in two programs.", "The k-points can move a metal's low modes far: in our tests a denser mesh raised one by half in one metal, and made a large imaginary one real in another.", "The remaining notes are on the crystal's structure and ground state.", "r²SCAN+U can choose the wrong magnetic order, or give one to a crystal that really has none."], "caution": "Some of these results are doubtful; see the notes after them.", "structure": {"cell": {"a": 4.938, "c": 8.734}, "sites": [["Mn", "2b", 0, 0, 0], ["Rh", "2c", "1/3", "2/3", 0.25], ["As", "2d", "2/3", "1/3", 0.25], ["O", "12i", 0.0186, 0.3624, 0.6328]], "relaxed_in": "r²SCAN+U (U = 1.7 eV on Mn)", "starting_structure": "a calculated one from the Alexandria database"}, "values": {"conductivity_W_per_m_K": null}, "ground_state": {"method": "r²SCAN+U", "program": "our DFT code", "energy_above_hull_meV_per_atom": 93, "magnetic_order": "ferrimagnetic", "kind_of_order_is_decided_in_this_method": false}, "notes_on_the_results": {"notes": ["No conductivity was calculated, since the Boltzmann equation needs every phonon to be real.", "The imaginary modes weren't calculated again with more k-points, although too few can make one where the bands are steep.", "There are imaginary modes at 3 of the 4 wavevectors that were calculated. The lowest calculated mode is 115i cm⁻¹ at M. It has 55% of its kinetic energy on O, 30% on Rh and 15% on As. O moves furthest. So the crystal, as calculated, would distort at 0 K, unless zero-point motion prevents it. Heat can make such a structure stable, which harmonic phonons can't show.", "The remaining notes are on the crystal's structure and ground state.", "The crystal comes out as a metal with its U, which suits insulators: a U favours moments, and an order of charges or orbitals that would open a gap can be missed.", "The ground state leaves out spin–orbit coupling, which is strong on Rh, and can change or remove the moments, and with them the order and any gap."]}, "run_times": {"this_property": ["Our DFT code, r²SCAN+U single point, 48 runs (spin-polarised): from 20 s (18 atoms, 384 k-points) to 2.8 min (36 atoms, 192 k-points) on 16 vCPUs (AMD EPYC), summing to 96 min.", "phonopy, phonon spectrum and thermal properties from given force constants (18 atoms): 2 s on 4 vCPUs (AMD EPYC).", "phonopy, phonon density of states from given force constants (18 atoms): 2 s on 4 vCPUs (AMD EPYC).", "Together these used 26 vCPU-hours."]}}